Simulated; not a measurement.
{"formula": "LaPd3Al2", "space_group": "P6/mmm", "property": "relaxed structure and formation energy", "method": {"name": "r²SCAN", "program": "dft", "known_error": "On alloys and other crystals with few anions or none in our tests, it missed measured formation enthalpies by 0.05 eV per atom and volumes by 1.5% on average. Its competing phases and elements may have used any of our builds. Put on one zero, their energies agreed within 0.13 meV per atom in nine of ten, but about one magnetic run in fifty ended in another state."}, "notes": ["A learned potential took the relaxation's first steps, and DFT finished it. No distortion of lower symmetry was looked for, except any that an order of spins or orbitals brings, so the crystal may be unstable against one.", "The hull is built from a list of measured and predicted phases of these elements, in the same method. Most of those were relaxed by a learned potential and then loosely by DFT, which in a few left the potential's cell as it was.", "In our tests the cohesive energies of 22 transition metals missed by 0.4 eV per atom on average, and a compound carries its elements' errors in proportion.", "The states at the Fermi level are averaged over about 0.1 eV.", "The formation energy is relative to double hcp La, fcc Pd (ferromagnetic in r²SCAN, unlike the real metal; the moments lower that metal by about 10 meV per Pd atom) and fcc Al."], "structure": {"cell": {"a": 5.665, "c": 3.949}, "sites": [["La", "1a", 0, 0, 0], ["Pd", "3g", 0.5, 0, 0.5], ["Al", "2c", "1/3", "2/3", 0]], "relaxed_in": "r²SCAN", "before_relaxation": {"source": "a calculated one from the Alexandria database", "space_group": "P6/mmm", "cell": {"a": 5.671, "c": 4.009}, "sites": [["La", "1a", 0, 0, 0], ["Pd", "3g", 0.5, 0, 0.5], ["Al", "2c", "1/3", "2/3", 0]]}}, "values": {"formation_energy_eV_per_atom": -0.899, "energy_above_hull_meV_per_atom": 15, "cohesive_energy_eV_per_atom": 4.8, "band_gap_eV": 0.0, "states_at_fermi_level_per_eV_per_atom": 0.5, "unenhanced_sommerfeld_coefficient_mJ_per_K2_per_mol_of_atoms": 1.17, "density_g_per_cm3": 7.75, "volume_Å3_per_atom": 18.29, "magnetic_order": "none", "dimensions_of_bonding": 3, "is_polar": false, "nearest_neighbours_Å": {"Pd–Al": 2.56, "La–Al": 3.27}, "neighbours": {"La": "6 Al at 3.27 Å, 12 Pd at 3.45 Å and 2 La at 3.95 Å", "Pd": "4 Al at 2.56 Å, 4 Pd at 2.83 Å and 4 La at 3.45 Å", "Al": "6 Pd at 2.56 Å, 3 Al at 3.27 Å and 3 La at 3.27 Å"}, "lowest_mixture_of_other_formulas": [{"formula": "LaPd2Al", "space_group": "Pnma", "share_of_atoms": 0.667, "formation_energy_eV_per_atom": -0.905, "structure_is_by_analogy": true}, {"formula": "PdAl", "space_group": "P2_13", "share_of_atoms": 0.333, "formation_energy_eV_per_atom": -0.926, "structure_is_from": "the Materials Project"}], "energy_above_that_mixture_meV_per_atom": 13}, "notes_on_the_results": {"notes": ["The crystal lies 15 meV per atom above another structure of this formula, one from OQMD in space group Pnma. That structure has a formation energy of −0.915 eV per atom and 18.4 Å³ per atom, and is listed with 24 atoms in its primitive cell. On its own mesh of k-points, that structure's gap is zero in r²SCAN.", "The relaxed crystal is itself among the listed phases, one built by analogy with a form of LaPt₃Al₂.", "No lower state came from starting with parallel or opposed spins."]}, "run_times": {"relaxation_and_ground_state": ["The learned potential PET-MAD, first guess at the structure, which DFT may not use (6 atoms): 12 s on 4 vCPUs (Intel Xeon).", "r²SCAN single point, 10 runs: from 5 s (6 atoms, 480 k-points, light settings) to 13 s (12 atoms, 245 k-points, spin-polarised, light settings) on 4 vCPUs (AMD EPYC), summing to 77 s.", "r²SCAN single point, 2 runs (12 atoms, spin-polarised, light settings): 10 s (240 k-points) and 12 s (216 k-points) on 16 vCPUs (AMD EPYC).", "r²SCAN relaxation (6 atoms, 490 k-points, 5 steps): 11 s on 4 vCPUs (AMD EPYC).", "r²SCAN relaxation (6 atoms, 1,053 k-points, 5 steps): 8 s on 16 vCPUs (AMD EPYC).", "r²SCAN single point with band energies (6 atoms, 490 k-points, bands at 185 k-points): 9 s on 4 vCPUs (AMD EPYC).", "Together these used 15 vCPU-minutes."]}}